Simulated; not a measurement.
{"material": "amorphous Si₆₉La₂₁Al₁₀ oxynitride with 50% N", "nominal_atomic_percent": {"Al": 4.04, "La": 8.48, "N": 29.81, "O": 29.81, "Si": 27.87}, "how_its_cells_were_made": "The learned potential PET-MAD-S 1.6 cooled 6 melts of about 101 atoms (starting temperature 3700 to 4200 K) at 82 to 93 K/ps, with its pressure corrected to DFT's, to 45% of their starting temperature, and then to 300 K in a few ps. VASP, in r²SCAN+rVV10 without spin, then relaxed each glass's atoms and volume at 0 K. Springs kept the hot anions from pairing. So fast a quench leaves more disorder than a real glass has, and the composition may really crystallise or unmix.", "cells": 6, "density": {"method": "The volume that VASP's r²SCAN+rVV10 gave after the learned potential's quench.", "known_error": "It was 4% from the measured density (root mean square) in 45 oxide glasses and dense films.", "g_per_cm3": 3.83}, "thermal_conductivity": {"method": "Calculated by the harmonic theory of Allen and Feldman, in r²SCAN+rVV10 without spin, by our plane-wave PAW DFT code. That relaxed each cell's atoms again at its volume, to 0.003 eV/Å, and found its force constants by perturbation theory, at 500 eV and Γ. They were interpolated to 4×4×4 wavevectors, with the long-ranged forces of the Born charges. A mode's diffusivity sums its couplings to the others by the heat flux, and we gave that sum's delta function a Gaussian's standard deviation of 1.4 to 1.5 meV, which is four spacings of the lower half of the modes. The modes have Bose–Einstein statistics, and the structure is frozen at every temperature. Anharmonicity, the long free paths of sound waves, any electrons' heat and a film's interfaces are left out.", "known_error": "It usually reads low, and it failed its check on films. For about 55 bulk oxide glasses at room temperature, it gave a median 0.8 of the measured value, and 0.65 to 1.1 for eight in ten. About a quarter of those were measured as diffusivities, which we multiplied by our own heat capacities. For 19 oxide and nitride films the median was 0.8 too, but that range was 0.5 to 1.6, and it predicted the changes between one laboratory's films no better than assuming none. In–Zn and In–Ga–Zn oxides read 0.45 to 0.75, and no oxide of Hf or Zr could be checked. Other temperatures are nearly unchecked, and the cold values can be much lower still, as Si₃N₄'s was at 100 K.", "numerical_tests": "In tests on three to fourteen oxide cells each, other k-points, a higher cutoff or HSE06 moved the value at 300 K by under 2%. Twice the atoms moved Al₂O₃'s by 2%, and SiO₂'s by −1 ± 8%. VASP's force constants, with our own sum, agreed within 3% in two cells.", "at_300_k_w_per_m_k": 0.866, "its_standard_error_over_the_cells": 0.03, "by_cell_at_300_k_w_per_m_k": {"1": 0.796, "2": 0.78, "3": 0.862, "4": 0.834, "5": 0.955, "6": 0.968}, "thermal_diffusivity_at_300_k_mm2_per_s": 0.433, "by_temperature_w_per_m_k": {"100 K": 0.365, "150 K": 0.548, "200 K": 0.686, "250 K": 0.789, "300 K": 0.866, "400 K": 0.969, "500 K": 1.03, "600 K": 1.07}}, "minimum_thermal_conductivity": {"method": "Cahill and Pohl's formula, for comparison, with the speeds of sound from Voigt's averages of VASP's r²SCAN+rVV10 elastic constants. For those a learned potential proposed how the ions follow a strain.", "known_error": "For about 75 oxides and nitrides, the value at 300 K was a median 1.0 times the measured one, and 0.7 to 1.6 for eight in ten. Such cells' Young's moduli average about a fifth under the measured ones, so the speeds are probably a tenth low.", "longitudinal_and_transverse_speeds_km_per_s": [6.75, 3.71], "at_300_k_w_per_m_k": 1.2, "at_high_temperature_w_per_m_k": 1.4}, "thermodynamics": {"method": "Our harmonic sums over the same r²SCAN+rVV10 modes of our DFT code, at constant volume.", "known_error": "They weren't checked against measurements. They leave out anharmonicity, expansion, the glass transition and the configurational entropy.", "heat_capacity_j_per_g_k": {"100 K": 0.182, "150 K": 0.288, "200 K": 0.38, "250 K": 0.458, "300 K": 0.522, "400 K": 0.616, "500 K": 0.677, "600 K": 0.718}, "vibrational_entropy_at_300_k_j_per_k_and_mole_of_atoms": 14.6, "zero_point_energy_mev_per_atom": 95.9}, "vibrations": {"method": "Our sums over the same harmonic r²SCAN+rVV10 modes and Allen–Feldman diffusivities of our DFT code, with the cells pooled. A participation ratio is 1 where all atoms share a mode's energy equally.", "known_error": "They weren't checked against measurements. In four cells of various glasses, VASP's wavenumbers agreed within about 5 cm⁻¹ (root mean square). So small a cell describes the lowest band poorly, and overstates a localised mode's participation ratio.", "columns": ["per cent of the modes", "their mean diffusivity in mm²/s", "per cent of the conductivity at 300 K", "their mean participation ratio at Γ", "per cent of the infrared intensity at Γ, by the Born charges of every cell"], "by_wavenumber_per_cm": {"0 to 100": [6.0, 0.588, 13.0, 0.1, 0.9], "100 to 200": [12.0, 0.516, 21.9, 0.32, 3.0], "200 to 300": [12.4, 0.51, 20.9, 0.45, 2.9], "300 to 400": [12.7, 0.475, 17.8, 0.45, 5.3], "400 to 500": [11.8, 0.409, 12.4, 0.44, 9.0], "500 to 600": [8.2, 0.323, 5.7, 0.36, 6.9], "600 to 700": [7.1, 0.246, 3.1, 0.3, 6.8], "700 to 800": [7.0, 0.189, 1.9, 0.25, 12.0], "800 to 900": [6.6, 0.166, 1.2, 0.17, 19.1], "900 to 1000": [7.2, 0.189, 1.1, 0.16, 17.8], "1000 to 1100": [5.7, 0.227, 0.8, 0.14, 11.0], "1100 to 1200": [2.8, 0.148, 0.2, 0.06, 4.7], "1200 to 1300": [0.3, 0.069, 0.0, 0.03, 0.6]}}, "dielectric_response": {"method": "Perturbation theory in r²SCAN+rVV10 by our DFT code, on a shifted 2×2×2 mesh, with the ions' part from the harmonic modes at Γ. One soft mode can dominate that part in a cell, so these are medians over every cell.", "known_error": "These weren't themselves checked against measurements. In 356 oxide cells both constants were a median 2% above those of a method in VASP, whose static constant erred by about 25% against measured oxides. That one was 1.6 to 1.8 times too high for five of nine films with much La or Zr, and only 0.4 to 0.6 of the four highest measured constants, those of Nb₂O₅, SrTa₂O₆, LaLuO₃ and a bismuth borate.", "electronic_dielectric_constant": 3.68, "static_dielectric_constant": 11.6, "mean_born_charges_e": {"Al": 2.75, "La": 4.01, "N": -2.42, "O": -2.09, "Si": 3.19}}, "run_times": ["r²SCAN+rVV10 relaxation, perturbation theory with a field and Allen–Feldman sums in our DFT code, 6 runs (99 to 104 atoms): 303 to 499 s each on 16 vCPUs (AMD EPYC)."]}